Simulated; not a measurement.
{"formula": "Ba2CuZnCr2F14", "space_group": "C2/c", "property": "refractive index and optical absorption", "method": {"name": "r²SCAN+U by independent particles, moved to HSE06's gap, without excitons, local fields, phonons or spin–orbit coupling", "program": "dft", "known_error": "We have no test on magnets, and in our tests on 54 other crystals with direct gaps over 1.2 eV, it missed the refractive index measured below the gap by 3% on average."}, "notes": ["The onsets share the error of HSE06's gap. In our tests on 44 magnetic insulators of 3d metals, HSE06 missed the measured gap, mostly an edge of absorption, by 0.7 eV on average, and was usually too wide.", "Coordinates of k are in the reciprocal axes of the conventional cell.", "The remaining notes are on the crystal's structure and ground state.", "r²SCAN+U can choose the wrong magnetic order, or give one to a crystal that really has none."], "caution": "Some of these results are doubtful; see the notes after them.", "values": {"refractive_index_at_long_wavelengths": 1.54, "electronic_permittivity": 2.39, "refractive_index_at_589_nm": 1.55, "refractive_index_at_589_nm_by_polarisation": {"at 11° from a": 1.55, "along b": 1.56, "at 12° from c": 1.56}, "birefringence_at_long_wavelengths": 0.017, "birefringence_at_589_nm": 0.018, "abbe_number": 74, "onset_of_direct_absorption_at_1_per_μm_eV": 4.77, "onset_above_band_gap_eV": 0.4, "onset_of_direct_absorption_at_10_per_μm_eV": 4.98, "direct_absorption_at_589_nm_per_μm": 0, "efficiency_of_an_ideal_solar_cell_0.5_μm_thick_by_direct_absorption_percent": 0.0}, "structure": {"cell": {"a": 13.957, "b": 5.17, "c": 14.405, "beta": 91.25}, "sites": [["Ba", "8f", 0.1861, 0.4322, 0.1203], ["Cu", "4a", 0, 0, 0], ["Zn", "4e", 0, 0.9443, 0.25], ["Cr", "8f", 0.1186, 0.4886, 0.3734], ["F", "8f", 0.0051, 0.3892, 0.6628], ["F", "8f", 0.0515, 0.0642, 0.1216], ["F", "8f", 0.0765, 0.3088, 0.4828], ["F", "8f", 0.1105, 0.1953, 0.2909], ["F", "8f", 0.1357, 0.2159, 0.9524], ["F", "8f", 0.1692, 0.3069, 0.7761], ["F", "8f", 0.2461, 0.4054, 0.4099]], "relaxed_in": "r²SCAN+U (U = 1 eV on Cr)", "starting_structure": "a calculated one from the Materials Project"}, "ground_state": {"method": "r²SCAN+U", "program": "dft", "energy_above_hull_meV_per_atom": 17, "magnetic_order": "ferrimagnetic", "kind_of_order_is_decided_in_this_method": false}, "notes_on_the_results": {"notes": ["Every transition is moved up by 2.84 eV, which makes the least direct gap 4.38 eV, as in HSE06. That is also its band gap.", "The transition across r²SCAN+U's least direct gap, at the zone-boundary point k = (1, 0, 0), is forbidden or nearly so: its Kane energy 2|p|²/m is under 0.01 eV. No transition at that point up to 3.0 eV higher has a mean Kane energy of 1 eV.", "Direct absorption that is under 1 per μm, but can still matter in a thick piece, begins at the least direct gap of 4.38 eV.", "Some polarisation reaches 1 per μm at 4.40 eV, but from 4.46 to 4.75 eV none does, and only at 4.81 eV do they all. The first polarisation lies nearly perpendicular to the ab plane and the last at 44° from c, 35° apart. In between, the strongest absorption falls back to 0.00 per μm, at 4.62 eV.", "Up to 11 eV, the mean ε₂, smoothed by 0.1 eV, has peaks of 0.47 at 5.0 eV and 0.43 at 7.7 eV.", "The shift exceeds the gap that it corrects, so the strength of the absorption near the edge is uncertain. Where that absorption is strong, the index is uncertain too, even at long wavelengths. In a magnet one shift for all transitions is crude, and those within an ion's own shell, which colour many such crystals, are missing.", "A weaker band lies below the main absorption, and the onset at 1 per μm may be either's.", "The remaining notes are on the crystal's structure and ground state.", "The magnetic order is undecided, since the lowest states are too close to rank with confidence.", "The crystal has moments on Cu, which has no U, and in our tests on such compounds the gap in r²SCAN+U was typically a third of HSE06's."]}, "run_times": {"this_property": ["HSE06 single point with band energies (40 atoms, 15 k-points, bands at 5 k-points, spin-polarised): 63 s on 32 vCPUs (AMD EPYC).", "r²SCAN+U single point with independent-particle optics (40 atoms, 80 k-points, 40-point k-mesh for the optics, 336 bands, k·p interpolation between the k-points, spin-polarised): 2.7 min on 16 vCPUs (AMD EPYC).", "r²SCAN+U single point with independent-particle optics (40 atoms, 80 k-points, 1 k-point for the optics, 96 empty bands, spin-polarised): 2.4 min on 16 vCPUs (AMD EPYC).", "Together these used 1.9 vCPU-hours."]}}